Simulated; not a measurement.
{"formula": "C30H28N2O4S4", "space_group": "P-1", "property": "band gap", "method": {"name": "HSE06, without phonons or spin–orbit coupling, but for the values that name the coupling", "program": "dft", "known_error": ""}, "notes": ["Coordinates of k are in the reciprocal axes of the conventional cell."], "caution": "The crystal's structure or ground state is in some doubt; see the notes after the results.", "structure": {"cell": {"a": 5.096, "b": 5.311, "c": 24.919, "alpha": 84.81, "beta": 85.67, "gamma": 83.97}, "sites": [["C", "2i", -0.024, 0.1041, 0.2172], ["C", "2i", 0.0248, 0.8214, 0.436], ["C", "2i", 0.0642, 0.9876, 0.4738], ["C", "2i", 0.1009, 0.6765, 0.7064], ["C", "2i", 0.1171, 0.4297, 0.2605], ["C", "2i", 0.1855, 0.8722, 0.731], ["C", "2i", 0.1887, 0.8477, 0.3886], ["C", "2i", 0.2237, 0.1701, 0.9584], ["C", "2i", 0.2319, 0.4464, 0.1191], ["C", "2i", 0.3855, -0.0055, 0.7013], ["C", "2i", 0.3565, 0.0366, 0.3891], ["C", "2i", 0.3516, 0.3318, 0.1711], ["C", "2i", 0.4517, 0.8869, 0.6525], ["C", "2i", 0.4333, 0.2395, 0.9143], ["C", "2i", 0.5561, 0.4794, 0.9243], ["H", "2i", 0.1204, 0.315, 0.557], ["H", "2i", 0.0732, 0.3299, 0.9638], ["H", "2i", 0.1228, 0.0097, 0.9489], ["H", "2i", 0.1138, 0.3083, 0.1048], ["H", "2i", 0.1856, 0.7378, 0.3541], ["H", "2i", 0.0982, 0.614, 0.128], ["H", "2i", 0.3098, 0.1198, 0.9973], ["H", "2i", 0.3458, 0.2619, 0.8752], ["H", "2i", 0.357, 0.5503, 0.0365], ["H", "2i", 0.4, 0.6374, 0.9279], ["H", "2i", 0.5915, 0.0833, 0.9117], ["H", "2i", 0.48, 0.1508, 0.7137], ["H", "2i", 0.4668, 0.15, 0.1649], ["H", "2i", 0.5189, 0.541, 0.8145], ["O", "2i", 0.0349, 0.0411, 0.8172], ["O", "2i", 0.2491, 0.5982, 0.2689], ["N", "2i", 0.1521, 0.2901, 0.215], ["S", "2i", 0.2658, 0.6355, 0.6457], ["S", "2i", 0.3083, 0.1797, 0.4492]], "relaxed_in": "r²SCAN+rVV10", "starting_structure": "a measured one from the Crystallography Open Database"}, "values": {"band_gap_eV": 1.79, "gap_type": "indirect", "valence_top_at": "zone-boundary point k = (0, 0.5, 0)", "conduction_bottom_at": "zone-boundary point k = (0.5, 0.5, 0.5)", "least_direct_gap_eV": 1.87, "least_direct_gap_at": "zone-boundary point k = (0.5, 0.5, 0.5)", "band_gap_with_spin_orbit_eV": 1.79}, "ground_state": {"method": "r²SCAN+rVV10", "program": "dft", "energy_above_hull_meV_per_atom": 177, "band_gap_eV": 1.27, "magnetic_order": "none"}, "notes_on_the_results": {"notes": ["Spin–orbit coupling doesn't change the gap in r²SCAN on this structure, and so is taken not to change HSE06's.", "The remaining notes are on the crystal's structure and ground state.", "The crystal's relaxation moved far from the starting structure.", "Its volume ends 10% smaller than in the measured structure from which it began. The calculation leaves out thermal and zero-point expansion."]}, "run_times": {"this_property": ["HSE06 single point with band energies (68 atoms, 16 k-points, bands at 4 k-points): 74 s on 32 vCPUs (Intel Xeon).", "r²SCAN single point, 2 runs (68 atoms): 9 s (25 k-points) and 20 s (64 k-points) on 16 vCPUs (AMD EPYC).", "r²SCAN single point with band energies, 2 runs (68 atoms, 25 k-points): 16 s (bands at 36 k-points) and 22 s (bands at 66 k-points) on 16 vCPUs.", "r²SCAN+SOC single point with band energies (68 atoms, 25 k-points, with a search for the band edges over many further k-points): 41 s on 16 vCPUs (AMD EPYC).", "Together these used 68 vCPU-minutes.", "Of these, the runs added for a study of the band edges with spin–orbit coupling (methods run: r²SCAN, r²SCAN+SOC) used 29 vCPU-minutes.", "A calculation may also rest on runs that weren't added for it."]}}